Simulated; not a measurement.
{"material": "amorphous In₆₆Sn₂₃Hf₁₁ oxide", "family": "amorphous oxide semiconductors", "design": {"base": "In", "second": "Sn", "second_percent": 23, "third": "Hf", "third_percent": 11, "fourth": null, "fourth_percent": 0}, "nominal_atomic_percent": {"Hf": 4.12, "In": 24.72, "O": 62.55, "Sn": 8.61}, "method": "One cell of this glass, which learned potentials quenched from the melt and DFT then relaxed. One cell's values scatter about the glass's. Springs kept the hot anions from pairing. So fast a quench leaves more disorder than a real glass has, and the composition may really crystallise or unmix. VASP then calculated the cells in r²SCAN+rVV10 at one k-point, without spin. A cell counts as relaxed if no force is over 0.15 eV/Å. A learned potential proposes how the ions follow a strain or a field, and directions in which it slides are pinned. That can leave one cell's modulus a fifth too high. The moduli are Voigt's averages, an upper bound. Neighbours are counted within 1.32 times the cation's usual distance to its three nearest anions, and their means are over the cations. The mean bond length averages each kind of bond's median. The formation energy is from the elements' crystals and molecules, whose runs had their own cutoff and k-meshes, with no correction. The electrons' responses are plain r²SCAN's. ε∞ is from our DFT code, by perturbation theory on a 3×3×3 mesh, with the cells as VASP had relaxed them. The ions' part of κ is VASP's, with Born charges from a finite field at one k-point. The spectrum is VASP's, of independent electrons on a 3×3×3 mesh, with the empty bands raised by HSE06's shift. Tauc's line is fitted where α is 30,000 to 200,000 per cm, and no gap is given where it ends well below the cells' lowest transitions. The index is at 633 nm, from our DFT code's ε∞, with that spectrum's dispersion.", "check_against_measurements": {"summary": "Against measurements on dense films and bulk glasses of oxides and oxynitrides, this method's mean error, and its root-mean-square error in a change, were: density 1% low and 5% (45 cases); Young's modulus 18% low and 21% (29 cases); index 1% high and 3% (34 cases); dielectric constant κ 3% low and 37% (76 cases); Tauc gap 13% low and 23% (31 cases, and 1 with no value). Over amorphous materials of all sorts, they were 1% high and 2% for 50 bond lengths, and 1% high and 13% for 53 coordination numbers. No formation energy or thermal conductivity was compared. Those cases had ε∞ from VASP's finite field at one k-point, so the index and κ with our DFT code's ε∞ haven't been compared with measurements.", "properties": {"density": {"bar": "met", "least_change_taken_as_resolved": "12%"}, "Young's modulus": {"bar": "missed, with an error in a change of 21% (23% among films), against a bar of 11% and 64% for predicting no change", "least_change_taken_as_resolved": "26%"}, "refractive index": {"bar": "missed, with an error in a change of 4.1% among films, against a bar of 3.5% and 19% for predicting no change", "least_change_taken_as_resolved": "7%"}, "dielectric constant κ": {"bar": "missed, with an error in a change of 37% (45% among films), against a bar of 15% and 90% for predicting no change", "least_change_taken_as_resolved": "57%"}, "mean bond length": {"bar": "missed, with an error in a change of 2.7% among films, against a bar of 2% and 22% for predicting no change", "least_change_taken_as_resolved": "4%"}, "mean coordination number": {"bar": "missed, with an error in a change of 13% (15% among films), against a bar of 10% and 69% for predicting no change", "least_change_taken_as_resolved": "17%"}}}, "atoms_in_the_cell": {"Hf": 4, "In": 24, "O": 62, "Sn": 9}, "density_g_per_cm3": 6.976, "youngs_modulus_gpa": 128.78, "mean_coordination": 5.838, "mean_bond_length_angstrom": 2.131, "formation_energy_ev_per_atom": -2.007, "static_dielectric_constant": 13.818, "refractive_index": 2.132, "bulk_modulus_gpa": 113.984, "shear_modulus_gpa": 49.089, "electronic_dielectric_constant": 4.322, "hse06_gap_between_levels_at_gamma_ev": 2.351, "failures": [], "structure_from_the_learned_potential": {"cubic_cell_side_angstrom": 10.99, "positions_angstrom": {"Hf": [[0.959, 4.959, 6.901], [7.396, 9.362, 7.748], [10.597, 7.81, 9.062], [4.89, 0.451, 8.35]], "In": [[10.222, 10.678, 6.498], [1.148, 10.002, 3.548], [3.577, 5.405, 4.81], [1.283, 2.585, 0.965], [3.594, 0.772, 2.829], [5.136, 6.622, 7.835], [1.084, 2.862, 4.252], [9.853, 4.329, 9.274], [9.146, 4.249, 1.62], [9.264, 1.357, 3.736], [6.655, 3.468, 9.765], [5.229, 8.614, 5.211], [9.189, 3.338, 6.369], [3.863, 3.288, 7.321], [6.204, 6.824, 2.501], [8.554, 6.762, 6.243], [4.789, 8.36, 10.559], [0.315, 6.152, 3.865], [7.563, 6.651, 9.957], [2.217, 10.123, 10.915], [3.048, 0.354, 5.896], [4.096, 4.106, 1.685], [10.922, 7.513, 1.08], [6.197, 0.672, 4.984]], "O": [[9.658, 7.287, 4.491], [3.661, 8.92, 1.197], [4.742, 1.55, 6.322], [10.293, 10.378, 4.308], [1.947, 1.186, 10.496], [0.066, 5.928, 9.985], [8.699, 7.63, 8.26], [5.509, 1.514, 2.972], [1.863, 9.679, 5.518], [2.344, 5.472, 3.109], [7.578, 5.279, 2.697], [9.967, 5.469, 7.36], [3.861, 6.723, 9.532], [1.368, 6.791, 8.161], [1.903, 6.893, 0.558], [5.747, 10.203, 6.748], [6.622, 0.098, 9.052], [6.74, 10.576, 1.055], [10.92, 2.905, 10.363], [2.265, 4.276, 8.437], [4.622, 5.065, 6.552], [5.676, 3.1, 0.66], [5.066, 2.413, 8.838], [3.859, 8.051, 6.78], [7.974, 1.907, 10.757], [2.731, 2.699, 2.509], [4.3, 7.268, 3.841], [10.55, 5.666, 1.992], [4.602, 6.144, 1.357], [10.347, 1.767, 5.466], [1.95, 0.973, 4.301], [9.242, 7.636, 10.78], [2.583, 4.129, 0.206], [8.611, 9.082, 6.051], [0.188, 8.976, 7.452], [8.01, 2.663, 2.521], [9.415, 9.036, 2.03], [3.881, 10.125, 9.559], [2.617, 1.305, 7.74], [1.936, 10.92, 1.87], [7.546, 2.331, 5.109], [8.351, 4.738, 10.721], [8.778, 9.953, 9.676], [6.233, 8.227, 9.098], [2.366, 3.758, 5.74], [8.399, 2.935, 8.362], [6.719, 7.805, 0.654], [1.195, 8.027, 2.868], [4.411, 10.469, 4.412], [6.454, 5.321, 8.879], [8.328, 0.231, 7.221], [7.903, 4.855, 5.596], [10.893, 4.433, 5.061], [0.557, 8.942, 10.452], [10.599, 0.631, 8.465], [6.57, 7.58, 6.557], [6.854, 8.269, 3.796], [7.777, 10.884, 3.815], [10.732, 2.606, 2.535], [0.067, 3.24, 7.65], [1.628, 6.503, 5.571], [5.07, 4.36, 3.656]], "Sn": [[8.709, 9.043, 3.992], [1.044, 1.946, 8.877], [8.148, 9.303, 0.49], [6.73, 1.53, 1.356], [3.023, 7.208, 2.173], [8.614, 0.947, 9.082], [2.189, 5.677, 9.979], [1.899, 8.123, 6.734], [6.95, 3.955, 4.077]]}}, "structure_relaxed_by_dft": {"cubic_cell_side_angstrom": 10.959, "positions_angstrom": {"Hf": [[0.968, 4.976, 6.901], [7.4, 9.375, 7.733], [10.526, 7.632, 8.964], [4.879, 0.459, 8.299]], "In": [[10.268, 10.626, 6.48], [1.134, 9.97, 3.524], [3.563, 5.381, 4.788], [1.284, 2.546, 0.964], [3.556, 0.723, 2.759], [5.115, 6.657, 7.831], [1.08, 2.865, 4.243], [9.815, 4.319, 9.278], [9.135, 4.213, 1.612], [9.264, 1.33, 3.697], [6.629, 3.445, 9.738], [5.218, 8.602, 5.19], [9.13, 3.202, 6.367], [3.866, 3.278, 7.28], [6.201, 6.789, 2.5], [8.529, 6.755, 6.228], [4.775, 8.396, 10.555], [0.305, 6.141, 3.857], [7.496, 6.622, 9.936], [2.147, 10.091, 10.824], [3.021, 0.365, 5.854], [4.097, 4.071, 1.692], [10.907, 7.476, 1.039], [6.156, 0.662, 4.926]], "O": [[9.61, 7.27, 4.464], [3.634, 8.933, 1.225], [4.735, 1.56, 6.268], [10.248, 10.35, 4.27], [1.986, 1.204, 10.439], [0.114, 5.854, 10.006], [8.595, 7.634, 8.237], [5.464, 1.469, 2.938], [1.727, 9.712, 5.571], [2.327, 5.437, 3.102], [7.604, 5.276, 2.735], [10.069, 5.742, 7.471], [3.895, 6.704, 9.556], [1.492, 6.719, 8.165], [1.927, 6.865, 0.574], [5.759, 10.204, 6.698], [6.627, 0.158, 9.0], [6.689, 10.519, 0.989], [10.871, 2.873, 10.351], [2.196, 4.125, 8.457], [4.531, 5.11, 6.577], [5.651, 3.047, 0.645], [5.039, 2.418, 8.804], [3.848, 8.131, 6.793], [8.012, 1.885, 10.774], [2.732, 2.675, 2.5], [4.279, 7.245, 3.852], [10.509, 5.655, 1.989], [4.599, 6.106, 1.378], [10.36, 1.743, 5.427], [1.936, 0.962, 4.25], [9.211, 7.577, 10.717], [2.592, 4.095, 0.211], [8.584, 9.08, 6.022], [0.151, 8.864, 7.441], [7.971, 2.656, 2.531], [9.391, 9.026, 1.998], [3.862, 10.113, 9.521], [2.63, 1.288, 7.704], [1.843, 10.902, 1.808], [7.524, 2.301, 5.108], [8.296, 4.719, 10.708], [8.757, 9.934, 9.636], [6.202, 8.258, 9.074], [2.355, 3.737, 5.73], [8.347, 2.936, 8.366], [6.694, 7.774, 0.662], [1.193, 8.0, 2.872], [4.337, 10.406, 4.374], [6.406, 5.297, 8.843], [8.379, 0.264, 7.201], [7.925, 4.811, 5.65], [10.852, 4.449, 5.097], [0.558, 8.831, 10.35], [10.638, 0.674, 8.439], [6.537, 7.563, 6.525], [6.827, 8.259, 3.768], [7.737, 10.865, 3.74], [10.693, 2.607, 2.522], [10.934, 3.299, 7.621], [1.625, 6.515, 5.56], [5.085, 4.327, 3.682]], "Sn": [[8.676, 9.024, 3.963], [1.096, 2.033, 8.837], [8.126, 9.256, 0.46], [6.721, 1.495, 1.357], [3.024, 7.194, 2.184], [8.645, 0.956, 9.078], [2.224, 5.647, 9.97], [1.901, 8.116, 6.74], [6.971, 3.95, 4.095]]}}, "run_times": ["r²SCAN response to a field in our DFT code, 4 runs (96 to 99 atoms): 31 to 35 s each on one H100."]}